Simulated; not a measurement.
{"formula": "Gd6Co2Al", "space_group": "Immm", "property": "orbital make-up of the electronic states", "method": {"name": "r²SCAN, with Löwdin's projections of the states", "program": "our DFT code", "known_error": "In our tests on 61 crystals, our DFT code and VASP agreed within 0.05 eV on a centre and 1 point on a share nine times in ten, but another choice of orbitals often changes a share by 10 to 60% of itself, and typically moves a centre by 0.1 eV, or by 0.3 for an early metal's d and 0.7 for a metal's p."}, "notes": ["Our DFT code projects the states on free atoms' orbitals, made orthogonal by Löwdin's method, and our own script averages over energy, so counts and shares are approximate.", "A shell's centre is the mean energy of the middle 80% of its filled states, over all its element's atoms, and its marks are the means around their 10% and 90% points. Its count includes its share of the bonds, so a formally empty shell has one too.", "r²SCAN puts Gd's filled 4f states about 3 eV too high, and its empty ones too low.", "Energies are from the Fermi level, and states are counted down to −12 eV, or −17 for Gd 5d and Al 3p. A shell may have gaps between its marks, so its centre is a mean and needn't be a level. Weight in a distant band can pull a mark far out, and the centre too.", "Densities of states are of both spins, and are converged to about 5%, except beside narrow peaks and in dips. Those at the Fermi level are averaged over about 0.1 eV, so beside a steep edge they take in its tail.", "The rest of the states lies in shells that aren't named, such as most elements' outer s, or in no orbital, as between the atoms. Most metals' empty p shells aren't projected on, so their neighbours' counts and shares take in part of that weight.", "The d shell of Gd is wide enough to take in part of the neighbours' states, so its weight in the filled states and at the Fermi level can be too high.", "These states are calculated without spin–orbit coupling, which would split Gd 4f.", "The remaining notes are on the crystal's structure and ground state.", "r²SCAN puts the magnetic metals Cr, Fe and Co too low in energy beside many of their compounds, so one that has been made can seem unstable, most of all where that element is among its competing phases.", "r²SCAN can give a metal moments that are too large, or that the real one lacks, and can choose the wrong order."], "caution": "The crystal's structure or ground state is in some doubt; see the notes after the results.", "structure": {"cell": {"a": 9.258, "b": 9.64, "c": 10.384}, "sites": [["Gd", "8l", 0, 0.306, 0.235], ["Gd", "8m", 0.1853, 0, 0.1704], ["Gd", "8n", 0.2871, 0.3167, 0], ["Co", "4g", 0, 0.1662, 0], ["Co", "4i", 0, 0, 0.3942], ["Al", "2b", 0, 0.5, 0.5], ["Al", "2d", 0.5, 0, 0.5]], "relaxed_in": "r²SCAN", "starting_structure": "a calculated one from the Open Quantum Materials Database"}, "values": {"filled_shells": {"Gd 5d": {"electrons_per_atom": 2.2, "centre_eV": -1.51, "lower_mark_eV": -3.4, "upper_mark_eV": -0.3}, "Gd 4f": {"electrons_per_atom": 7.0, "centre_eV": -5.34, "lower_mark_eV": -5.4, "upper_mark_eV": -5.3}, "Co 3d": {"electrons_per_atom": 7.8, "centre_eV": -2.02, "lower_mark_eV": -3.1, "upper_mark_eV": -0.8}, "Al 3p": {"electrons_per_atom": 2.4, "centre_eV": -1.48, "lower_mark_eV": -3.2, "upper_mark_eV": -0.3}}, "states_at_the_fermi_level_per_eV_per_atom": 0.58, "mean_states_per_eV_per_atom_in_ranges_from_the_fermi_level": {"−1.5 to 0 eV": 1.09, "−0.3 to 0 eV": 0.81, "0 to 0.3 eV": 0.6, "0 to 1.5 eV": 1.15}, "shares_at_the_fermi_level_percent": {"Gd 5d": 61, "Co 3d": 13, "Al 3p": 8, "Gd 4f": 2, "the rest": 15}, "states_at_the_fermi_level_per_eV_per_atom_of_its_element": {"Gd 5d": 0.54, "Gd 4f": 0.02, "Co 3d": 0.35, "Al 3p": 0.43}}, "ground_state": {"method": "r²SCAN", "program": "our DFT code", "energy_above_hull_meV_per_atom": 9, "magnetic_order": "antiferromagnetic", "kind_of_order_is_decided_in_this_method": false}, "notes_on_the_results": {"notes": ["Within 1.5 eV of the Fermi level the density of states, per eV and atom and averaged over about 0.1 eV, is highest (2.29) at the upper end of that range. Within 1.5 eV of the Fermi level it is lowest (0.54) at +0.10 eV.", "The remaining notes are on the crystal's structure and ground state.", "The magnetic order is undecided, since the lowest states are too close to rank with confidence."]}, "run_times": {"this_property": ["Our DFT code, r²SCAN single point with density of states (36 atoms, 4×4×4 k-mesh, 7×7×7 k-mesh for the density of states, spin-polarised): 10 min on 16 vCPUs (AMD EPYC)."]}}